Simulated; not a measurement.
{"formula": "Cs3Pm2YS6", "space_group": "C2/m", "property": "refractive index and optical absorption", "method": {"name": "r²SCAN+rVV10 by independent particles, moved to HSE06's gap, without excitons, local fields, phonons or spin–orbit coupling", "program": "our DFT code", "known_error": "We have no test with 4f electrons held in the core, and in our tests on 54 other crystals with direct gaps over 1.2 eV, it missed the refractive index measured below the gap by 3% on average."}, "notes": ["The 4f electrons of Pm are held in the core, so every transition from or to them is missing, and the real crystal can absorb light below these onsets.", "The onsets share the error of HSE06's gap. In our tests on six semiconductors with 4f electrons in the core, HSE06's gap was narrower than the measured one, mostly an edge of absorption, by 0.35 eV on average and by up to 0.6.", "Coordinates of k are in the reciprocal axes of the conventional cell.", "The remaining notes are on the crystal's structure and ground state.", "Pm is calculated as trivalent, with its 4f electrons held in the core, so their moment and levels are left out. Its PAW file is pslibrary's, regenerated with an added f projector that was set by agreement with VASP.", "The gap in r²SCAN+rVV10 is usually too narrow, but the 4f levels that are left out, above all Pr's and Tb's, can really lie inside a wide gap, and make the real one narrower still."], "values": {"refractive_index_at_long_wavelengths": 2.17, "electronic_permittivity": 4.73, "refractive_index_at_589_nm": 2.28, "refractive_index_at_589_nm_by_polarisation": {"perpendicular to the ab plane": 2.22, "along b": 2.31, "along a": 2.31}, "birefringence_at_long_wavelengths": 0.066, "birefringence_at_589_nm": 0.083, "abbe_number": 14, "onset_of_direct_absorption_at_1_per_μm_eV": 3.49, "onset_above_band_gap_eV": 0.48, "onset_of_direct_absorption_at_10_per_μm_eV": 3.64, "direct_absorption_at_589_nm_per_μm": 0, "efficiency_of_an_ideal_solar_cell_0.5_μm_thick_by_direct_absorption_percent": 1.2}, "structure": {"cell": {"a": 7.166, "b": 12.412, "c": 8.39, "beta": 106.54}, "sites": [["Cs", "2a", 0, 0, 0], ["Cs", "4g", 0, 0.332, 0], ["Pm", "4h", 0, 0.1666, 0.5], ["Y", "2d", 0, 0.5, 0.5], ["S", "4i", 0.2354, 0, 0.6864], ["S", "8j", 0.2253, 0.3366, 0.6858]], "relaxed_in": "r²SCAN+rVV10", "starting_structure": "a calculated one from the Alexandria database"}, "ground_state": {"method": "r²SCAN+rVV10", "program": "our DFT code", "energy_above_hull_meV_per_atom": 5, "magnetic_order_without_4f_moments": "none"}, "notes_on_the_results": {"notes": ["Every transition is moved up by 0.62 eV, which makes the least direct gap 3.30 eV, as in HSE06. The band gap in HSE06 is 3.01 eV, and without phonons nothing is absorbed between the two.", "The transition across r²SCAN+rVV10's least direct gap, at a point near k = (0.5, 0.39, −0.5), is forbidden or nearly so: its Kane energy 2|p|²/m is under 0.01 eV. The first transition at that point whose mean Kane energy is 1 eV or more lies 0.25 eV higher.", "The polarisations' onsets lie close together: their spread, from where one reaches 1 per μm to where all do, is 0.04 eV.", "Up to 10 eV, the mean ε₂, smoothed by 0.1 eV, has peaks of 5.3 at 4.5 eV and 9.0 at 7.6 eV.", "Sunlight (AM1.5G) offers 1.8 mA/cm² above the band gap of 3.01 eV, of which a film 500 nm thick on a mirror, with no reflection at its front, absorbs 0.5 by direct transitions. With only the radiative loss of a perfect absorber with that gap, a film's efficiency would be 1.2%."]}, "run_times": {"this_property": ["Our DFT code, HSE06 single point with band energies (12 atoms, 30 k-points, bands at 7 k-points): 3.6 min on 16 vCPUs (Intel Xeon).", "Our DFT code, r²SCAN+rVV10 single point with independent-particle optics (12 atoms, 48 k-points, 126 bands, k·p interpolation between the k-points): 1.9 min on 4 vCPUs (Intel Xeon).", "Our DFT code, r²SCAN+rVV10 single point with independent-particle optics (12 atoms, 48 k-points, 1 k-point for the optics, 42 empty bands): 55 s on 4 vCPUs (Intel Xeon).", "Together these used 70 vCPU-minutes."]}}